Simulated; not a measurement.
{"material": "amorphous B₅₃Mg₃₁Si₁₆ oxynitride with 17% N", "family": "silicate glasses and oxynitrides", "design": {"base": "B", "second": "Mg", "second_percent": 31, "third": "Si", "third_percent": 16, "fourth": null, "fourth_percent": 0, "nitrogen": 17}, "nominal_atomic_percent": {"B": 22.91, "Mg": 13.4, "N": 9.65, "O": 47.12, "Si": 6.92}, "method": "One cell of this glass, which learned potentials quenched from the melt and DFT then relaxed. One cell's values scatter about the glass's. Springs kept the hot anions from pairing. So fast a quench leaves more disorder than a real glass has, and the composition may really crystallise or unmix. VASP then calculated the cells in r²SCAN+rVV10 at one k-point, without spin. A cell counts as relaxed if no force is over 0.15 eV/Å. A learned potential proposes how the ions follow a strain or a field, and directions in which it slides are pinned. That can leave one cell's modulus a fifth too high. The moduli are Voigt's averages, an upper bound. Neighbours are counted within 1.32 times the cation's usual distance to its three nearest anions, and their means are over the cations. The mean bond length averages each kind of bond's median. The formation energy is from the elements' crystals and molecules, whose runs had their own cutoff and k-meshes, with no correction. The electrons' responses are plain r²SCAN's. The spectrum is of independent electrons on a finer mesh, with the empty bands raised by HSE06's shift. Tauc's line is fitted where α is 30,000 to 200,000 per cm, and no gap is given where it ends well below the cells' lowest transitions. The index is at 633 nm, from ε∞ in a finite field, with that spectrum's dispersion.", "check_against_measurements": {"summary": "Against measurements on dense films and bulk glasses of oxides and oxynitrides, this method's mean error, and its root-mean-square error in a change, were: density 1% low and 5% (45 cases); Young's modulus 18% low and 21% (29 cases); index 1% high and 3% (34 cases); dielectric constant κ 3% low and 37% (76 cases); Tauc gap 13% low and 23% (31 cases, and 1 with no value). Over amorphous materials of all sorts, they were 1% high and 2% for 50 bond lengths, and 1% high and 13% for 53 coordination numbers. No formation energy or thermal conductivity was compared.", "properties": {"density": {"bar": "met", "least_change_taken_as_resolved": "12%"}, "Young's modulus": {"bar": "missed, with an error in a change of 21% (23% among films), against a bar of 11% and 64% for predicting no change", "least_change_taken_as_resolved": "26%"}, "refractive index": {"bar": "missed, with an error in a change of 4.1% among films, against a bar of 3.5% and 19% for predicting no change", "least_change_taken_as_resolved": "7%"}, "dielectric constant κ": {"bar": "missed, with an error in a change of 37% (45% among films), against a bar of 15% and 90% for predicting no change", "least_change_taken_as_resolved": "57%"}, "Tauc gap": {"bar": "missed, with an error in a change of 23%, against a bar of 9% and 39% for predicting no change", "least_change_taken_as_resolved": "26%"}, "mean bond length": {"bar": "missed, with an error in a change of 2.7% among films, against a bar of 2% and 22% for predicting no change", "least_change_taken_as_resolved": "4%"}, "mean coordination number": {"bar": "missed, with an error in a change of 13% (15% among films), against a bar of 10% and 69% for predicting no change", "least_change_taken_as_resolved": "17%"}}}, "atoms_in_the_cell": {"B": 22, "Mg": 13, "N": 10, "O": 47, "Si": 8}, "density_g_per_cm3": 2.345, "youngs_modulus_gpa": 57.246, "mean_coordination": 3.744, "mean_bond_length_angstrom": 1.716, "formation_energy_ev_per_atom": -2.377, "static_dielectric_constant": 6.043, "refractive_index": 1.601, "tauc_gap_ev": 6.14, "bulk_modulus_gpa": 54.727, "shear_modulus_gpa": 21.592, "electronic_dielectric_constant": 2.521, "hse06_gap_between_levels_at_gamma_ev": 4.997, "failures": [], "structure_from_the_learned_potential": {"cubic_cell_side_angstrom": 10.589, "positions_angstrom": {"B": [[5.027, 2.759, 4.557], [9.734, 3.739, 0.953], [5.894, 5.875, 0.85], [8.274, 8.01, 6.211], [7.091, 9.662, 3.65], [5.969, 7.569, 9.625], [5.565, 8.106, 4.652], [7.026, 9.028, 7.949], [8.326, 6.712, 4.871], [8.131, 2.497, 7.721], [2.366, 9.18, 4.557], [2.387, 7.701, 0.302], [6.493, 0.955, 8.538], [1.462, 0.627, 7.544], [4.313, 4.883, 5.934], [0.158, 6.467, 7.263], [6.52, 7.592, 2.573], [10.172, 1.244, 1.77], [10.289, 0.801, 5.99], [2.002, 7.783, 8.543], [10.196, 3.253, 8.976], [9.927, 2.369, 3.253]], "Mg": [[2.892, 7.436, 6.253], [3.03, 0.745, 5.524], [7.996, 1.577, 0.276], [3.166, 5.136, 1.524], [0.808, 10.293, 10.384], [8.925, 6.654, 2.039], [3.976, 5.919, 9.011], [5.544, 0.929, 2.765], [5.396, 3.422, 7.534], [7.637, 1.823, 4.895], [10.093, 3.869, 5.981], [7.978, 4.139, 3.006], [2.675, 2.356, 1.592]], "N": [[2.327, 8.323, 1.63], [6.098, 3.178, 3.694], [6.313, 7.775, 8.249], [5.306, 1.657, 8.439], [1.048, 7.373, 7.581], [5.181, 4.864, 1.42], [7.455, 6.816, 6.041], [5.089, 5.403, 7.037], [10.218, 2.72, 1.859], [1.012, 0.921, 6.187]], "O": [[9.925, 5.578, 6.93], [2.09, 3.903, 0.482], [9.243, 4.886, 1.409], [2.993, 6.532, 0.109], [2.933, 3.683, 3.137], [3.456, 4.136, 8.673], [10.467, 7.602, 2.271], [1.706, 8.348, 9.834], [4.516, 3.52, 5.668], [6.848, 6.706, 1.562], [7.38, 8.657, 2.702], [6.612, 10.169, 8.521], [0.991, 4.28, 4.934], [0.763, 0.313, 8.607], [8.332, 5.93, 3.808], [2.019, 0.46, 1.254], [2.575, 10.165, 3.603], [7.224, 3.036, 1.402], [5.496, 7.388, 3.465], [2.916, 0.731, 7.567], [9.789, 0.51, 0.728], [4.483, 9.982, 1.81], [9.561, 3.309, 10.186], [0.913, 3.462, 8.728], [2.849, 1.907, 9.805], [5.788, 8.496, 10.589], [4.625, 2.207, 1.605], [4.568, 1.471, 4.531], [4.112, 10.283, 9.843], [4.963, 7.658, 5.792], [10.234, 0.998, 3.179], [3.299, 7.57, 8.21], [5.773, 6.247, 10.066], [9.044, 0.82, 5.874], [8.102, 9.023, 7.089], [9.177, 3.015, 4.191], [6.275, 9.263, 4.711], [1.949, 5.938, 2.945], [9.426, 3.018, 7.818], [7.319, 0.367, 3.508], [1.694, 8.018, 4.286], [7.321, 2.849, 6.711], [9.136, 7.874, 5.133], [7.734, 1.647, 8.754], [6.505, 0.387, 0.628], [3.305, 5.528, 5.227], [2.922, 9.349, 5.737]], "Si": [[2.826, 9.893, 2.005], [3.844, 0.996, 8.9], [5.977, 6.791, 6.84], [5.306, 10.011, 0.322], [1.341, 7.461, 2.769], [2.337, 3.438, 9.56], [2.225, 4.735, 4.106], [5.711, 3.353, 1.965]]}}, "structure_relaxed_by_dft": {"cubic_cell_side_angstrom": 10.575, "positions_angstrom": {"B": [[5.011, 2.755, 4.554], [9.744, 3.733, 0.958], [5.884, 5.86, 0.831], [8.284, 8.002, 6.2], [7.095, 9.649, 3.635], [5.959, 7.57, 9.604], [5.545, 8.098, 4.629], [7.024, 9.022, 7.933], [8.332, 6.693, 4.865], [8.118, 2.494, 7.717], [2.368, 9.176, 4.571], [2.38, 7.692, 0.31], [6.483, 0.96, 8.54], [1.438, 0.631, 7.524], [4.302, 4.878, 5.933], [0.153, 6.489, 7.247], [6.505, 7.58, 2.546], [10.174, 1.231, 1.791], [10.255, 0.778, 5.975], [1.984, 7.79, 8.533], [10.189, 3.248, 8.958], [9.93, 2.362, 3.268]], "Mg": [[2.87, 7.427, 6.24], [3.019, 0.75, 5.528], [8.008, 1.578, 0.279], [3.153, 5.125, 1.52], [0.797, 10.295, 10.365], [8.916, 6.647, 2.025], [3.966, 5.916, 9.007], [5.531, 0.928, 2.773], [5.368, 3.422, 7.547], [7.619, 1.825, 4.891], [10.058, 3.876, 5.962], [7.981, 4.134, 2.999], [2.685, 2.346, 1.578]], "N": [[2.346, 8.299, 1.648], [6.085, 3.167, 3.688], [6.306, 7.774, 8.232], [5.291, 1.653, 8.439], [1.014, 7.424, 7.566], [5.168, 4.847, 1.39], [7.448, 6.816, 6.021], [5.078, 5.402, 7.029], [10.215, 2.711, 1.872], [0.996, 0.914, 6.164]], "O": [[9.922, 5.582, 6.903], [2.078, 3.893, 0.483], [9.258, 4.885, 1.403], [2.97, 6.512, 0.105], [2.949, 3.677, 3.13], [3.468, 4.122, 8.663], [10.454, 7.605, 2.279], [1.7, 8.362, 9.835], [4.5, 3.512, 5.671], [6.85, 6.681, 1.549], [7.378, 8.639, 2.685], [6.611, 10.164, 8.499], [0.995, 4.244, 4.935], [0.734, 0.328, 8.592], [8.333, 5.915, 3.796], [2.014, 0.455, 1.254], [2.582, 10.153, 3.607], [7.229, 3.04, 1.4], [5.466, 7.394, 3.43], [2.897, 0.737, 7.559], [9.777, 0.501, 0.744], [4.484, 9.968, 1.812], [9.571, 3.287, 10.175], [0.92, 3.472, 8.702], [2.837, 1.898, 9.8], [5.802, 8.491, 0.004], [4.626, 2.194, 1.599], [4.557, 1.459, 4.53], [4.102, 10.259, 9.834], [4.944, 7.641, 5.767], [10.245, 0.987, 3.202], [3.28, 7.548, 8.196], [5.745, 6.245, 10.038], [9.006, 0.805, 5.874], [8.117, 9.006, 7.091], [9.164, 3.01, 4.201], [6.279, 9.242, 4.698], [1.933, 5.918, 2.947], [9.417, 3.017, 7.798], [7.31, 0.374, 3.496], [1.709, 8.002, 4.299], [7.3, 2.837, 6.705], [9.155, 7.855, 5.126], [7.722, 1.663, 8.766], [6.508, 0.397, 0.61], [3.285, 5.521, 5.225], [2.925, 9.346, 5.754]], "Si": [[2.825, 9.877, 2.009], [3.83, 0.987, 8.889], [5.97, 6.788, 6.822], [5.306, 10.002, 0.323], [1.343, 7.45, 2.781], [2.335, 3.431, 9.545], [2.223, 4.719, 4.105], [5.707, 3.351, 1.958]]}}, "run_times": ["melt and quench on the learned potential PET-MAD-S 1.6 (with VASP's single points, to correct its pressure), 6 runs (100 to 104 atoms): 6,019 to 6,120 s each on 4 vCPUs (AMD EPYC).", "r²SCAN+rVV10 relaxation in VASP, 6 runs (100 to 104 atoms): 202 to 439 s each on 16 vCPUs (AMD EPYC, Intel Xeon).", "r²SCAN response to a field in VASP, 4 runs (100 to 104 atoms): 467 to 1,201 s each on 16 vCPUs (AMD EPYC, Intel Xeon).", "r²SCAN+rVV10 force constants in VASP, 4 runs (100 to 104 atoms): 409 to 712 s each on 16 vCPUs (AMD EPYC, Intel Xeon).", "r²SCAN+rVV10 elastic constants in VASP, 5 runs (100 to 104 atoms): 511 to 758 s each on 16 vCPUs (AMD EPYC, Intel Xeon).", "HSE06 levels in VASP, 4 runs (100 to 104 atoms): 110 to 130 s each on 16 vCPUs (AMD EPYC).", "r²SCAN optical spectrum in VASP, 4 runs (100 to 104 atoms): 399 to 550 s each on 16 vCPUs (AMD EPYC, Intel Xeon).", "r²SCAN+rVV10 elastic constants in VASP, with no result: 673 s on 16 vCPUs (Intel Xeon)."]}